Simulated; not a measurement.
{"title": "Selective deposition: binding and first reactions of BuSH [butanethiol] on TiN(111), with a full layer of O in the places of the next N, and H on one O in three", "notation": "A star marks what is bound to the surface.", "series": [{"series": "Selective deposition: BuSH [butanethiol] on each surface", "what_changes": "the surface"}, {"series": "Selective deposition: each inhibitor on TiN(111), with a full layer of O in the places of the next N, and H on one O in three", "what_changes": "the inhibitor"}], "method": {"slab": "The slab was cut from the bulk crystal, with 7 atomic layers, of which 4 are Ti. The lowest 3 are held at the bulk's places. A held layer of O covers its back. For this record DFT relaxed all but the 48 held atoms of the slab's 112 (Ti₄₈N₃₆H₄O₂₄), in a periodic cell of 10.35 by 10.35 Å at 120° (0.93 nm²) that is 32.5 Å high.", "dft": "Plane-wave PAW DFT, with a cutoff of 540 eV (around which the plane waves fade out), a 3×3 mesh of k-points shifted from Γ by 0.5 and 0.5 of a step, Gaussian smearing of 0.2 eV and a dipole correction. Each gas is one molecule in a box, at the same cutoff. Structures were converged on r²SCAN+rVV10's own forces, to 0.03 eV/Å unless a doubt says otherwise, by our optimiser, in which a learned potential only chooses the next point. Each energy is then a single point with a search for lower electronic states, magnetic ones included. The values in optB88-vdW, rev-vdW-DF2 and RPBE are such single points on r²SCAN+rVV10's structures, and not those methods' own minima or saddles. RPBE has no dispersion term, so can put a state that dispersion binds, as it does a large adsorbed molecule, far too high.", "search_for_poses": "Poses of the whole molecule were proposed by the learned potential PET-MAD-S 1.6.0 and another learned potential, from 240 starts and by brief heating. DFT relaxed 6 of the lowest. The bound state is the lowest that stayed whole, of those and of the reactions' own starts, and a lower one may exist.", "search_for_reactions": "The sorts of reaction were chosen by rule, from the molecule's groups and the face's sites. Each was searched with the potential PET-MAD (PET-MAD-S 1.6, learned from r²SCAN without spin), with D3(BJ) added, from many docked starts at a few sites of each kind and from the lowest poses, by climbing from half-made bonds and by driving them. DFT followed the likeliest paths of the likeliest sorts, going by their tops and by how firmly their products are held. A product is its own path's, and a lower one may lie at another site. A saddle has a negative curvature in DFT, and was followed down on both sides. No barrier was searched for between the gas, the bound state and a path's own start. A lower path, or another reaction altogether, may exist.", "warnings": "The optimiser's points go through the program's interface for dynamics, which can warn of a trajectory's energy whenever the search jumps to an unrelated structure. A real change of electronic state at a given structure shows against its single point, and is then listed as a doubt.", "states": "All of these are r²SCAN+rVV10's, unless a key names another method. An atom's number is its place in the cell, and a bonded neighbour is any atom within about 1.3 times the sum of the covalent radii, which at a saddle can be a mere contact. Energies count from the surface before the step, with any arriving gas far away. An imaginary wavenumber is from DFT's curvature along a direction that the optimiser's model gave, so its size is a lower limit. Where a molecule has no bound empty level, its LUMO is a state of its box. The dipole is the whole cell's, and is positive where its positive end is on top. Lists of vibrations hold the other atoms still, and so can give a smaller imaginary one. Positions are those of the molecule and the atoms that hold it, with the vacuum along +z."}, "known_errors": ["This method's transition states missed our check against measurements: r²SCAN+rVV10 put 18 of 19, mostly of small molecules on silicon and metals, lower against the gas than experiments do, and was off by 0.38 eV on average (76% of their mean size, or 3.7 decades in a rate at 250 °C), and rev-vdW-DF2 by 0.30 eV (59%). A second check judged r²SCAN+rVV10's mean errors by pass marks that we fixed beforehand. Its measurements are mostly of small molecules, and its desorptions mostly of weakly bound ones, near 200 K. The 55 free-energy barriers to desorption from metals were 22% off, mostly too high, which passes, but is no better than guessing one value for all (rev-vdW-DF2 was 30% off, mostly too low, and misses). Without Au and Ag r²SCAN+rVV10's error is 32%, which would miss. The 31 on bare oxides and graphite were 18% off, which passes (rev-vdW-DF2 was 29% off, and misses). The 20 prefactors of desorption were 1.5 decades off, mostly too high, which only just passes, but is no better than guessing one value for all. The 16 free-energy barriers to a first reaction on metals were 26% off, mostly too low, which misses (rev-vdW-DF2 was 26% off, mostly too low, and misses). The 14 free-energy barriers to a layer's decomposition on metals were 51% off, mostly too high, which misses, and is no better than guessing one value for all (rev-vdW-DF2 was 50% off, and misses). The worst was four times too high, in a perfect layer that left its fragments no free site, and 3 more layers gave no value. The 10 chances that a precursor reacts at a collision were 4.2 decades off, too high in 8, which misses, and is no better than guessing one value for all (rev-vdW-DF2 was 4.0 decades off, too high in 8, and misses). About half of those references are our estimates from the dose that saturates a face, whereas the calculation is for its best site. The 12 chances that H₂ or CH₄ reacts at a collision with a metal were 1.6 decades off, too high in 12, which passes (rev-vdW-DF2 was 1.0 decades off, too high in 10, and passes). The 43 full layers' densities were 27% off, which misses. On metals the outcome was right for 42 of 43 molecules that react on heating, and 18 of 27 that leave whole, which misses. Another 5 of its slowest cases hadn't ended. No rate was checked for a precursor of Mo, Ru or Hf, on a native oxide, or for any precursor on a layer.", "In r²SCAN+rVV10, 39 bound states moved by 0.02 eV on average (1% of the binding), and by 0.2 eV at most. The tops of 34 fastest reactions moved by 0.11 eV (11% of the barrier): four were lower by 0.1 to 0.5 eV, and three were higher, the worst by 0.8 and 1.2 eV. Once a slower reaction's top fell by 0.5 eV, which made it the fastest. Both searches share their potentials and their rules for sites, so they can miss the same path.", "Outside the rates, energies are electronic ones, extrapolated to no smearing, with no zero-point, thermal or entropy terms and no spin–orbit coupling. They hold for this slab and coverage, and the slab's size wasn't varied for this case.", "The face is one ideal slab, without steps, defects or impurities other than any that its description names, and it carries one such molecule in each cell.", "These are calculated steps on ideal slabs, and no forecast of whether or where a film grows, even where the methods agree. A rule that we built on such steps called 22 of 50 published cases of selective deposition rightly (44%), where always saying “no selectivity” gets 25.", "Our oxidised TiN ends in a closed, ordered layer, in which each O is bonded to three Ti, with no terminal OH or open Ti. In r²SCAN+rVV10 at 250 °C, eight inhibitors reacted 3 to 26 decades more slowly on it than on our amorphous TiO₂, so a real, disordered oxide on TiN may be far more reactive."], "doubts": ["The full, ordered layer is an idealised ending."], "binding": {"value": {"quantity": "adsorption energy, which is negative where it binds. With its sign turned it's the barrier to desorption, if none lies in the way of adsorption", "eV": {"r²SCAN+rVV10": -0.87, "optB88-vdW": -0.96, "rev-vdW-DF2": -0.79, "RPBE": 0.12}, "agreement": "The slab's 3 methods with dispersion agree on the sign, and span 0.17 eV, or 20% of r²SCAN+rVV10's value. RPBE, without dispersion, has the opposite sign to r²SCAN+rVV10."}, "relaxed_poses_above_the_lowest_in_r²SCAN+rVV10_eV": "0.00, 0.01, 0.01, 0.02, 0.02, 0.02. These are the relaxations' own energies, before any search for a lower magnetic state.", "held_by": "1 hydrogen bond between its S and the face's H", "shortest_distances_Å": {"its S to the face's H": 2.12}, "states": {"the surface alone": {"bonded_neighbours_Å": {"H86": "O85 0.96", "H89": "O88 0.96"}, "bader_charges_e": {"H86": 0.61, "H89": 0.61}, "work_function_eV": 3.53, "dipole_e_Å": 1.23}, "the free molecule": {"bonded_neighbours_Å": {"C113": "H120 1.09, H119 1.09, H118 1.09, C114 1.52", "S117": "H127 1.34, C116 1.82"}, "bader_charges_e": {"C113": 0.05, "S117": 0.0}, "homo_lumo_gap_eV": {"r²SCAN+rVV10": 5.37}}, "the bound molecule": {"bonded_neighbours_Å": {"H86": "O85 0.99", "H89": "O88 0.96", "C113": "H118 1.09, H120 1.09, H119 1.10, C114 1.53", "S117": "H127 1.35, C116 1.83"}, "bader_charges_e": {"H86": 0.6, "H89": 0.62, "C113": 0.01, "S117": -0.05, "sum over the atoms from the gas": 0.08}, "work_function_eV": 3.51, "dipole_e_Å": 1.24}}, "vibrations": {"method": "r²SCAN+rVV10, harmonic, with imaginary wavenumbers written as negative", "moving_atoms": "C4H10S", "zero_point_energy_less_the_reactants_eV": 0.04, "wavenumbers_per_cm": [3107, 3079, 3064, 3051, 3037, 3026, 3003, 2993, 2991, 2655, 1516, 1500, 1495, 1479, 1470, 1394, 1386, 1343, 1323, 1308, 1243, 1226, 1128, 1084, 1068, 1029, 933, 912, 843, 788, 738, 734, 403, 387, 315, 303, 193, 155, 142, 139, 114, 86, 42, 39, -7]}, "positions_Å": "O85 7.76 7.46 15.36; H86 7.72 7.32 16.34; O88 5.17 11.95 15.37; H89 5.19 11.98 16.33; C113 5.87 11.69 18.51; C114 5.26 10.29 18.42; C115 6.33 9.21 18.39; C116 5.73 7.82 18.28; S117 7.06 6.57 18.22; H118 6.39 11.83 19.45; H119 6.61 11.85 17.72; H120 5.11 12.47 18.45; H121 4.64 10.19 17.52; H122 4.59 10.13 19.28; H123 6.98 9.39 17.52; H124 6.96 9.28 19.28; H125 5.16 7.73 17.35; H126 5.08 7.60 19.13; H127 6.42 5.69 17.42"}, "reactions": [{"sort": "condensation of its S–H with the face's O–H group", "equation": "OH* + BuSH → SBu* + H₂O", "reacting_bonds": {"where_the_path's_search_began": "in place of an OH bonded to three Ti, with the molecule's hydrogen going straight to the OH", "bonds_to_form": ["H127–O93", "Ti82–S117"], "bonds_to_break": ["S117–H127"], "bonds_free_to_break_or_stay": ["Ti79–O93", "Ti82–O93", "Ti83–O93"]}, "outcome": "One saddle was found on the path. The energy with all the products on the surface is that of intermediate 2, which lies below the path's end.", "values": [{"quantity": "barrier, from the bound molecule to the highest saddle", "eV": {"r²SCAN+rVV10": 2.95, "optB88-vdW": 2.94, "rev-vdW-DF2": 2.89, "RPBE": 2.94}, "agreement": "The slab's 3 methods with dispersion span 0.06 eV, or 2% of r²SCAN+rVV10's value."}, {"quantity": "energy of the highest saddle, from the reactants apart", "eV": {"r²SCAN+rVV10": 2.08, "optB88-vdW": 1.97, "rev-vdW-DF2": 2.1, "RPBE": 3.06}, "agreement": "The slab's 3 methods with dispersion agree on the sign, and span 0.13 eV, or 6% of r²SCAN+rVV10's value. RPBE, without dispersion, has the same sign as r²SCAN+rVV10."}, {"quantity": "reaction energy with all the products on the surface, from the reactants apart", "eV": {"r²SCAN+rVV10": -0.42, "optB88-vdW": -0.42, "rev-vdW-DF2": -0.34, "RPBE": 0.73}, "agreement": "The slab's 3 methods with dispersion agree on the sign, and span 0.08 eV, or 19% of r²SCAN+rVV10's value. RPBE, without dispersion, has the opposite sign to r²SCAN+rVV10."}, {"quantity": "reaction energy with the by-product in the gas, from the reactants apart", "eV": {"r²SCAN+rVV10": 0.3, "optB88-vdW": 0.26, "rev-vdW-DF2": 0.3, "RPBE": 0.94}, "agreement": "The slab's 3 methods with dispersion agree on the sign, and span 0.04 eV, or 13% of r²SCAN+rVV10's value. RPBE, without dispersion, has the same sign as r²SCAN+rVV10."}, {"quantity": "desorption energy of the by-product, which includes the surface's relaxation afterwards, with no barrier searched for", "eV": {"r²SCAN+rVV10": 0.71, "optB88-vdW": 0.68, "rev-vdW-DF2": 0.64, "RPBE": 0.2}, "agreement": "The slab's 3 methods with dispersion agree on the sign, and span 0.07 eV, or 10% of r²SCAN+rVV10's value. RPBE, without dispersion, has the same sign as r²SCAN+rVV10."}], "notes": ["Where two minima follow each other on the path, the saddle between them wasn't located. They can differ in conformation or in bonding."], "states": [{"state": "the path's start", "is": "a minimum", "energy_eV": -0.83, "lengths_Å": {"H127–O93": 3.98, "Ti82–S117": 4.67, "S117–H127": 1.35, "Ti79–O93": 2.13, "Ti82–O93": 2.14, "Ti83–O93": 2.13}}, {"state": "intermediate 1", "is": "a minimum", "energy_eV": -0.86, "lengths_Å": {"H127–O93": 3.08, "Ti82–S117": 4.07, "S117–H127": 1.35, "Ti79–O93": 2.1, "Ti82–O93": 2.12, "Ti83–O93": 2.11}, "bonded_neighbours_Å": {"Ti79": "O91 1.97, O90 1.97, O93 2.10, N64 2.04, N67 2.12, N66 2.13", "Ti82": "O92 1.98, O98 1.98, O93 2.12, N69 2.04, N70 2.11, N66 2.11", "Ti83": "O95 1.97, O99 1.97, O93 2.11, N71 2.04, N67 2.12, N70 2.12", "O93": "H94 0.99, Ti79 2.10, Ti83 2.11, Ti82 2.12", "S117": "H127 1.35, C116 1.83", "H127": "S117 1.35"}, "bader_charges_e": {"Ti79": 2.0, "Ti82": 1.99, "Ti83": 2.0, "O93": -1.33, "S117": -0.04, "H127": 0.01}, "work_function_eV": 3.48, "dipole_e_Å": 1.25}, {"state": "the saddle", "is": "a saddle", "energy_eV": 2.08, "lengths_Å": {"H127–O93": 1.0, "Ti82–S117": 2.52, "S117–H127": 1.97, "Ti79–O93": 2.51, "Ti82–O93": 4.16, "Ti83–O93": 4.21}, "angles_deg": {"S117–H127–O93": 153, "Ti79–O93–H127": 102, "Ti82–O93–H127": 54, "Ti83–O93–H127": 76, "H127–S117–Ti82": 109, "O93–Ti82–S117": 43}, "imaginary_wavenumber_per_cm": 123, "bonded_neighbours_Å": {"Ti79": "O90 1.93, O91 1.95, O93 2.51, N64 2.12, N66 2.22, N67 2.24", "Ti82": "O92 1.97, O98 1.99, N70 2.19, N66 2.20, N69 2.20, S117 2.52", "Ti83": "O99 1.96, O95 1.97, N71 2.04, N70 2.11, N67 2.11", "O93": "H94 0.96, H127 1.00, Ti79 2.51", "S117": "C116 1.82, Ti82 2.52", "H127": "O93 1.00"}, "bader_charges_e": {"Ti79": 1.84, "Ti82": 1.8, "Ti83": 1.82, "O93": -1.19, "S117": -0.5, "H127": 0.58}, "work_function_eV": 3.88, "dipole_e_Å": 1.04}, {"state": "intermediate 2", "is": "a minimum", "energy_eV": -0.42, "lengths_Å": {"H127–O93": 0.97, "Ti82–S117": 2.42, "S117–H127": 3.44, "Ti79–O93": 3.7, "Ti82–O93": 5.69, "Ti83–O93": 5.71}, "other_bonds_since_the_reactants": "Ti79–S117 and Ti83–S117 formed"}, {"state": "the path's end", "is": "a minimum", "energy_eV": 0.23, "lengths_Å": {"H127–O93": 0.96, "Ti82–S117": 2.43, "S117–H127": 5.24, "Ti79–O93": 7.1, "Ti82–O93": 6.95, "Ti83–O93": 7.04}, "bonded_neighbours_Å": {"Ti79": "O90 2.01, O91 2.01, N64 2.10, N66 2.12, N67 2.12, S117 2.41", "Ti82": "O98 1.99, O92 1.99, N69 2.10, N66 2.13, N70 2.14, S117 2.43", "Ti83": "O99 2.00, O95 2.00, N71 2.10, N67 2.13, N70 2.13, S117 2.42", "O93": "H127 0.96, H94 0.96", "S117": "C116 1.84, Ti79 2.41, Ti83 2.42, Ti82 2.43", "H127": "O93 0.96"}, "bader_charges_e": {"Ti79": 1.89, "Ti82": 1.89, "Ti83": 1.89, "O93": -1.13, "S117": -0.75, "H127": 0.57}, "work_function_eV": 3.1, "dipole_e_Å": 1.44, "other_bonds_since_the_reactants": "Ti79–S117 and Ti83–S117 formed"}, {"state": "the surface after the step", "is": "a minimum", "lengths_Å": {"Ti82–S117": 2.43}, "bonded_neighbours_Å": {"Ti79": "O90 2.01, O91 2.01, N64 2.10, N66 2.12, N67 2.12, S117 2.41", "Ti82": "O98 1.99, O92 1.99, N69 2.10, N66 2.13, N70 2.14, S117 2.43", "Ti83": "O99 2.00, O95 2.00, N71 2.10, N67 2.13, N70 2.13, S117 2.42", "S117": "C116 1.84, Ti79 2.41, Ti83 2.42, Ti82 2.43"}, "bader_charges_e": {"Ti79": 1.89, "Ti82": 1.89, "Ti83": 1.89, "S117": -0.74}, "work_function_eV": 3.27, "dipole_e_Å": 1.36, "other_bonds_since_the_reactants": "Ti79–S117 and Ti83–S117 formed"}, {"state": "the leaving gas", "is": "a molecule of H₂O", "lengths_Å": {"H127–O93": 0.96}, "bonded_neighbours_Å": {"O93": "H127 0.96, H94 0.96", "H127": "O93 0.96"}, "bader_charges_e": {"O93": -1.13, "H127": 0.57}, "homo_lumo_gap_eV": {"r²SCAN+rVV10": 7.22}}, {"state": "the products together on the surface", "bonded_neighbours_Å": {"Ti79": "O90 2.02, O91 2.02, N64 2.11, N66 2.12, N67 2.12, S117 2.42", "Ti82": "O98 1.99, O92 2.00, N69 2.11, N66 2.13, N70 2.13, S117 2.42", "Ti83": "O99 2.00, O95 2.00, N71 2.11, N67 2.12, N70 2.12, S117 2.41", "O93": "H94 0.97, H127 0.97", "S117": "C116 1.85, Ti83 2.41, Ti82 2.42, Ti79 2.42", "H127": "O93 0.97"}, "bader_charges_e": {"Ti79": 1.87, "Ti82": 1.89, "Ti83": 1.89, "O93": -1.19, "S117": -0.76, "H127": 0.6}, "work_function_eV": 3.69, "dipole_e_Å": 1.14}], "vibrations_at_its_top": {"method": "r²SCAN+rVV10, harmonic, with imaginary wavenumbers written as negative", "moving_atoms": "C4H11O2S", "zero_point_energy_less_the_reactants_eV": 0.1, "wavenumbers_per_cm": [3812, 3091, 3087, 3082, 3066, 3056, 3028, 3022, 3002, 2993, 2991, 1600, 1514, 1495, 1492, 1479, 1449, 1392, 1372, 1330, 1310, 1296, 1232, 1217, 1107, 1070, 1060, 1019, 910, 897, 779, 757, 749, 713, 593, 536, 458, 438, 411, 394, 340, 333, 285, 255, 209, 175, 165, 153, 147, 128, 79, 66, 26, -112]}, "positions_Å": {"the saddle": "N64 -0.84 7.47 13.09; N66 1.74 6.01 13.14; N67 1.72 8.93 13.09; N69 4.30 4.50 13.07; N70 4.28 7.45 13.10; N71 4.30 10.44 13.05; Ti79 0.75 7.47 14.49; Ti82 3.47 5.96 14.49; Ti83 3.48 9.02 14.26; O90 -0.05 5.88 15.24; O91 -0.06 9.10 15.20; O92 2.54 4.39 15.23; O93 0.59 7.63 16.99; H94 0.73 8.56 17.16; O95 2.58 10.46 15.26; O98 5.32 5.98 15.22; O99 5.18 8.98 15.24; C113 4.35 11.34 18.62; C114 4.92 9.94 18.42; C115 3.84 8.93 18.05; C116 4.40 7.54 17.76; S117 3.22 6.41 16.96; H118 3.74 11.64 17.76; H119 3.70 11.38 19.49; H120 5.14 12.08 18.77; H121 5.45 9.62 19.32; H122 5.67 9.94 17.61; H123 3.10 8.87 18.85; H124 3.31 9.30 17.17; H125 4.69 7.04 18.69; H126 5.28 7.61 17.13; H127 1.43 7.18 17.28", "the surface after the step": "N64 -0.88 7.47 13.06; N66 1.73 5.98 13.08; N67 1.73 8.95 13.07; N69 4.32 4.47 13.06; N70 4.30 7.46 13.08; N71 4.32 10.46 13.06; Ti79 0.83 7.47 14.29; Ti82 3.47 5.93 14.31; Ti83 3.47 8.99 14.30; O90 -0.04 5.94 15.27; O91 -0.03 8.99 15.26; O92 2.58 4.42 15.26; O95 2.57 10.51 15.26; O98 5.22 5.95 15.26; O99 5.22 8.98 15.26; C113 3.60 11.19 18.46; C114 3.62 9.68 18.24; C115 2.21 9.09 18.19; C116 2.19 7.63 17.75; S117 2.57 7.48 15.96; H118 3.09 11.69 17.63; H119 3.07 11.46 19.38; H120 4.61 11.59 18.55; H121 4.18 9.19 19.05; H122 4.14 9.46 17.31; H123 1.75 9.15 19.18; H124 1.59 9.67 17.51; H125 1.20 7.18 17.86; H126 2.93 7.03 18.28"}}], "other_sorts_that_were_searched": [{"sort": "scission of its S–H bond", "equation": "BuSH → SBu* + H*, by S–H scission", "outcome": "In DFT its product fell back, with no barrier."}], "rates": {"about": "Rates are by transition-state theory, from each named method's energies on r²SCAN+rVV10's structures, with a value for each temperature. The spread is the range of the methods' logarithms. rev-vdW-DF2 and optB88-vdW are close kin, so their agreement shows little. Gases are ideal, with their translation, rigid rotation, symmetry number and spin. Calculated vibrations are r²SCAN+rVV10's harmonic ones, of the whole molecule and of the surface's light atoms that it engages. A small imaginary one counts as real, and any under 50 cm⁻¹ is raised to that. Every site is taken to cover 0.2 nm², to match the calculated one, to ignore its neighbours and to trap each molecule that strikes it while it's empty. Desorption follows from that by detailed balance. “At once” marks a constant over kT/h, about 10¹³ s⁻¹, where this theory fails and no spread is given. A reaction's rate is how fast an unreacted site is converted for good, if that were its only reaction. A product can fall back until its by-product leaves, or until a further step uses it up, which is assumed to take a second. Only the time that a site spends unreacted is counted, so a rate can exceed that step's. The rate includes the wait for a molecule, so it can't exceed the collisions, and methods that all reach that limit may still differ on the barrier. Tunnelling, other conformers and a weakly bound molecule's free gliding are left out, so the spread isn't the whole error. These are single steps on an ideal face, and not rates of growth.", "celsius": [150, 250, 350, 450], "gas_pressure_Pa": 10, "log10_collisions_with_a_site_per_second": [4.4, 4.4, 4.3, 4.3], "the_whole_molecule": {"vibrations": "calculated", "entropy_of_adsorption_J_per_mol_K_at_250_C_and_1_bar": -180, "desorption": {"log10_prefactor_per_second_at_250_C": 17.6, "arrhenius_activation_energy_eV_at_250_C": {"r²SCAN+rVV10": 0.76, "rev-vdW-DF2": 0.68, "optB88-vdW": 0.85}, "log10_rate_constant_per_second": {"r²SCAN+rVV10": [8.6, 10.3, 11.5, 12.3], "rev-vdW-DF2": [9.5, 11.1, 12.1, 12.8], "optB88-vdW": [7.5, 9.4, 10.7, 11.6], "spread": [2.0, 1.7, 1.4, 1.2]}}, "log10_share_of_sites_taken_if_it_did_not_react": {"r²SCAN+rVV10": [-4.1, -5.9, -7.1, -7.9], "rev-vdW-DF2": [-5.1, -6.7, -7.7, -8.5], "optB88-vdW": [-3.0, -5.0, -6.4, -7.3], "spread": [2.1, 1.7, 1.3, 1.2]}}, "reactions": [{"equation": "OH* + BuSH → SBu* + H₂O", "vibrations": "calculated", "over_its_transition_state_from_the_bound_molecule": {"log10_prefactor_per_second_at_250_C": 12.2, "arrhenius_activation_energy_eV_at_250_C": {"r²SCAN+rVV10": 3.0, "rev-vdW-DF2": 2.95, "optB88-vdW": 2.99}, "log10_rate_constant_per_second": {"r²SCAN+rVV10": [-23.6, -16.8, -12.1, -8.8], "rev-vdW-DF2": [-23.0, -16.3, -11.7, -8.4], "optB88-vdW": [-23.5, -16.7, -12.0, -8.7], "spread": [0.6, 0.5, 0.4, 0.4]}}, "log10_reverse_rate_constant_per_second": {"r²SCAN+rVV10": [-17.2, -11.6, -7.7, -5.0], "rev-vdW-DF2": [-16.6, -11.1, -7.3, -4.6], "optB88-vdW": [-16.0, -10.6, -6.9, -4.3], "spread": [1.2, 1.0, 0.8, 0.7]}, "desorption_of_its_by_product": {"log10_prefactor_per_second_at_250_C": 16.1, "arrhenius_activation_energy_eV_at_250_C": {"r²SCAN+rVV10": 0.61, "rev-vdW-DF2": 0.54, "optB88-vdW": 0.58}, "log10_rate_constant_per_second": {"r²SCAN+rVV10": [8.9, 10.3, 11.2, 11.8], "rev-vdW-DF2": [9.7, 11.0, 11.8, 12.4], "optB88-vdW": [9.3, 10.6, 11.5, 12.1], "spread": [0.8, 0.7, 0.6, 0.6]}}, "log10_chance_that_a_colliding_molecule_reacts_before_it_leaves": {"r²SCAN+rVV10": [-32.1, -27.1, -23.6, -21.0], "rev-vdW-DF2": [-32.5, -27.3, -23.8, -21.2], "optB88-vdW": [-30.9, -26.1, -22.7, -20.3], "spread": [1.6, 1.2, 1.1, 0.9]}, "log10_rate_per_site_per_second": {"r²SCAN+rVV10": [-27.7, -22.7, -19.2, -16.7], "rev-vdW-DF2": [-28.0, -22.9, -19.4, -16.9], "optB88-vdW": [-26.5, -21.7, -18.4, -16.0], "spread": [1.5, 1.2, 1.0, 0.9]}}]}, "run_times": ["placing of the adsorbate's starts, by geometry alone: 5 s on 4 vCPUs (AMD EPYC).", "relaxations with a learned potential, and not DFT, 2 runs (127 atoms): 2 to 35 s each on one shared H100.", "anneals by molecular dynamics, and relaxations with a learned potential, and not DFT, 2 runs (124 to 127 atoms): 37 to 47 s each on one shared H100.", "search for poses with the learned potential PET-MAD-S 1.6.0 and D3 (127 atoms): 1,173 s on 16 vCPUs (AMD EPYC).", "r²SCAN+rVV10 relaxation, with the learned potential PET-MAD choosing the steps, 13 runs (112 to 127 atoms): 139 to 319 s each on 16 vCPUs (AMD EPYC, Intel Xeon).", "r²SCAN+rVV10 single point, with a search for lower electronic states, 15 runs (112 to 127 atoms): 655 to 1,553 s each on 16 vCPUs (AMD EPYC, Intel Xeon).", "r²SCAN+rVV10 relaxation of a molecule in the DFT code, with the learned potential PET-MAD choosing the steps, 2 runs (3 to 15 atoms): 25 to 33 s each on 8 vCPUs (AMD EPYC).", "r²SCAN+rVV10 single point of a molecule in the DFT code, with a search for lower electronic states, 2 runs (3 to 15 atoms): 22 to 36 s each on 8 vCPUs (AMD EPYC).", "search for the step's paths with the learned potential PET-MAD and D3(BJ), 2 runs (127 atoms): 2,372 to 3,657 s each on 16 vCPUs (AMD EPYC, Intel Xeon).", "r²SCAN+rVV10 search for saddles and their ends in the DFT code, with the learned potential PET-MAD choosing the steps, 2 runs (127 atoms): 21,169 to 28,601 s each on 16 vCPUs (AMD EPYC).", "rev-vdW-DF2 single point of a molecule in the DFT code, with a search for lower electronic states, 2 runs (3 to 15 atoms): 17 to 18 s each on 8 vCPUs (AMD EPYC).", "optB88-vdW single point of a molecule in the DFT code, with a search for lower electronic states, 2 runs (3 to 15 atoms): 15 to 18 s each on 8 vCPUs (AMD EPYC).", "RPBE single point of a molecule in the DFT code, with a search for lower electronic states, 2 runs (3 to 15 atoms): 12 to 21 s each on 8 vCPUs (AMD EPYC).", "rev-vdW-DF2 single point, with a search for lower electronic states, 3 runs (112 to 127 atoms): 385 to 669 s each on 16 vCPUs (AMD EPYC).", "optB88-vdW single point, with a search for lower electronic states, 3 runs (112 to 127 atoms): 299 to 566 s each on 16 vCPUs (AMD EPYC, Intel Xeon).", "RPBE single point, with a search for lower electronic states, 3 runs (112 to 127 atoms): 316 to 698 s each on 16 vCPUs (AMD EPYC, Intel Xeon).", "rev-vdW-DF2 single points on 4 structures in the DFT code, with a search for lower electronic states (127 atoms): 2,362 s on 16 vCPUs (AMD EPYC).", "optB88-vdW single points on 4 structures in the DFT code, with a search for lower electronic states (127 atoms): 2,004 s on 16 vCPUs (AMD EPYC).", "RPBE single points on 4 structures in the DFT code, with a search for lower electronic states (127 atoms): 2,163 s on 16 vCPUs (AMD EPYC).", "r²SCAN+rVV10 force constants by finite differences in the DFT code, 12 runs (112 to 127 atoms): 819 to 7,035 s each on 16 vCPUs (AMD EPYC, Intel Xeon).", "r²SCAN+rVV10 force constants by finite differences in the DFT code, 2 runs (3 to 15 atoms): 109 to 478 s each on 8 vCPUs (AMD EPYC, Intel Xeon)."]}